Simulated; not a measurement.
{"formula": "Cs3MgMn2Cl9", "space_group": "R3m", "property": "effective masses", "method": {"name": "r²SCAN+U+rVV10 without spin–orbit coupling or phonons, as the bare bands' conductivity masses, averaged over each edge's carriers at 300 K", "program": "The DFT code and BoltzTraP2 26.3.1"}, "notes": ["A carrier's mass is the harmonic mean over directions.", "The distance to the next band is the least at one k-point, among the states within 0.1 eV of the edge.", "The masses are averaged over magnetic domains.", "The moments are held in their order, which a real crystal may have lost at 300 K. Another order, even of nearly the same energy, can halve or double a heavy mass.", "Values are capped at 50 mₑ. A heavier mass is only rough, and the interpolation's noise can make it far too light.", "These masses can depend strongly on the U, and with the same U two codes differed by a quarter in one of our tests. Real carriers in such a crystal may hop as small polarons, which are left out.", "The remaining notes are on the crystal's structure and ground state.", "In our tests on five chlorides and bromides, the gap in r²SCAN with a U was up to 1.5 eV too narrow.", "r²SCAN+U+rVV10 can choose the wrong magnetic order, or give one to a crystal that really has none."], "caution": "Some of these results are doubtful; see the notes after them.", "structure": {"cell": {"a": 7.218, "c": 27.1}, "sites": [["Cs", "3a", 0, 0, 0], ["Cs", "3a", 0, 0, 0.2197], ["Cs", "3a", 0, 0, 0.4387], ["Mg", "3a", 0, 0, 0.6043], ["Mn", "3a", 0, 0, 0.7201], ["Mn", "3a", 0, 0, 0.8356], ["Cl", "9b", 0.1602, 0.8398, 0.777], ["Cl", "9b", 0.1652, 0.8348, 0.5532], ["Cl", "9b", 0.1751, 0.8249, 0.3284]], "relaxed_in": "r²SCAN+U+rVV10 (U = 1.7 eV on Mn)", "starting_structure": "a calculated one, made by putting other elements into a structure from the Materials Project or the Crystallography Open Database and relaxing it with the learned potential PET-OMat"}, "values": {"electron_mass_mₑ": 16, "electron_masses_by_direction_mₑ": {"in the ab plane": 11, "along c": "over 50"}, "electron_density_of_states_mass_mₑ": 8.5, "effective_density_of_conduction_states_at_300_K_per_cm3": 6.2e+20, "distance_to_the_next_conduction_band_of_its_spin_eV": 0.02, "hole_mass_mₑ": 5.8, "hole_masses_by_direction_mₑ": {"in the ab plane": 4.0, "along c": "over 50"}, "hole_density_of_states_mass_mₑ": 6.3, "effective_density_of_valence_states_at_300_K_per_cm3": 4e+20, "distance_to_the_next_valence_band_of_its_spin_eV": 0.01}, "ground_state": {"method": "r²SCAN+U+rVV10", "program": "dft", "energy_above_hull_meV_per_atom": 2, "magnetic_order": "antiferromagnetic"}, "notes_on_the_results": {"notes": ["Electrons: 10.9 mₑ in the ab plane and 240 along c, with a harmonic mean of 16.0. Their density-of-states mass, with all bands and valleys, is 8.48 mₑ. At the edge's own wavevector, the next band of its spin lies 0.07 eV higher. Among the states within 0.1 eV of the edge, that vertical distance falls to about 0.02 eV.", "Holes: 4.00 mₑ in the ab plane and 72 along c, with a harmonic mean of 5.84. Their density-of-states mass, with all bands and valleys, is 6.34 mₑ. At the edge's own wavevector, the next band of its spin lies 0.12 eV lower. Among the states within 0.1 eV of the edge, that vertical distance falls to about 0.01 eV.", "The magnetic cell is twice as large as the crystal's primitive cell. That folds the bands, so the next band can be the same one, brought from another wavevector."], "on_the_method": {"known_error": "We have no test on magnets or on bands as narrow as its electrons' and holes', whose masses depend strongly on the functional and the U, and whose real carriers often hop as small polarons."}}, "run_times": {"this_property": ["r²SCAN+U+rVV10 single point with band energies, 6 runs (30 atoms, 64 k-points, spin-polarised): from 38 s (bands at 23 k-points) to 7.8 min (bands at 160 k-points) on 16 vCPUs, summing to 23 min.", "BoltzTraP2, band interpolation and Boltzmann transport (30 atoms, 22 bands, 99 irreducible k-points): 5 s on 4 vCPUs (AMD EPYC).", "Together these used 6.1 vCPU-hours."]}}